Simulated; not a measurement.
{"formula": "SrCa2ZnSe4", "space_group": "Cmcm", "property": "electronic permittivity and Born charges", "method": {"name": "HSE06 perturbation theory, with the ions held, on the structure from r²SCAN+rVV10", "program": "dft", "known_error": "In our tests of HSE06 on 19 crystals without moments, the electronic permittivity was typically 2% from the measured one, and at worst 35% too low."}, "notes": ["The indices and the reflectance, at normal incidence, hold well below the gap and above the vibrations, and the polarisability is by Clausius and Mossotti's relation. A single permittivity is a mean over directions, and the single index and the reflectance follow from the mean electronic permittivity. The principal indices are listed lowest first, and the birefringence is their spread.", "Tensors have x along a and y in the plane of a and b, and a Born tensor is that of the atom at its site's listed position, with a row for each direction of the field. An element's sites are numbered in the structure's order.", "The remaining notes are on the crystal's structure and ground state.", "The gap in r²SCAN+rVV10 is typically 20 to 30% too narrow, by our tests."], "caution": "Some of these results are doubtful; see the notes after them.", "structure": {"cell": {"a": 4.128, "b": 13.874, "c": 14.477}, "sites": [["Sr", "4c", 0, 0.1176, 0.25], ["Ca", "8f", 0, 0.3697, 0.0544], ["Zn", "4c", 0, 0.8434, 0.25], ["Se", "4a", 0, 0, 0], ["Se", "4c", 0, 0.445, 0.25], ["Se", "8f", 0, 0.2695, 0.6224]], "relaxed_in": "r²SCAN+rVV10", "starting_structure": "a calculated one from the Alexandria database"}, "values": {"electronic_permittivity": 5.23, "refractive_index": 2.29, "principal_refractive_indices": [2.272, 2.279, 2.308], "birefringence": 0.035, "reflectance_below_the_gap": 0.153, "electronic_polarisability_Å3_per_formula_unit": 28.9, "electronic_permittivity_tensor": [[5.33, 0, 0], [0, 5.16, 0], [0, 0, 5.2]], "born_charges_e": [{"site": "Sr", "mean": 2.63, "tensor": [[2.64, 0, 0], [0, 2.9, 0], [0, 0, 2.34]]}, {"site": "Ca", "mean": 2.31, "tensor": [[2.35, 0, 0], [0, 2.19, -0.07], [0, -0.13, 2.38]]}, {"site": "Zn", "mean": 1.92, "tensor": [[2.17, 0, 0], [0, 1.72, 0], [0, 0, 1.85]]}, {"site": "Se1", "mean": -2.41, "tensor": [[-2.66, 0, 0], [0, -2.52, 0.41], [0, 0.3, -2.07]]}, {"site": "Se2", "mean": -2.31, "tensor": [[-2.92, 0, 0], [0, -2.23, 0], [0, 0, -1.76]]}, {"site": "Se3", "mean": -2.22, "tensor": [[-1.97, 0, 0], [0, -2.13, 0.16], [0, 0.19, -2.57]]}]}, "ground_state": {"method": "r²SCAN+rVV10", "program": "dft", "energy_above_hull_meV_per_atom": 68, "magnetic_order": "none"}, "notes_on_the_results": {"notes": ["Those differ slightly, which adds to the error of any difference between the runs, and can by itself fail a check.", "The field's k-mesh was a little too coarse. So HSE06's response is corrected by two thirds of the change that r²SCAN shows from that mesh to a converged one, since HSE06's electronic permittivity changed by about that share in our tests. Uncorrected, the mean electronic permittivity is 5.13.", "The structure's stability wasn't tested in HSE06. In r²SCAN+rVV10 a vibration at Γ is imaginary, at 41i cm⁻¹."]}, "run_times": {"this_property": ["HSE06 single point (16 atoms, 12 k-points): 20 s on 16 vCPUs (Intel Xeon).", "HSE06 DFPT permittivity and Born charges with their ground state (16 atoms, 12 k-points): 13 min on 32 vCPUs (Intel Xeon).", "r²SCAN DFPT permittivity and Born charges with their ground state (16 atoms, 12 k-points): 44 s on 16 vCPUs (AMD EPYC).", "r²SCAN DFPT permittivity and Born charges with their ground state (16 atoms, 48 k-points, further k-points of its own for the field's response): 56 s on 16 vCPUs (Intel Xeon).", "Together these used 7.7 vCPU-hours."]}}